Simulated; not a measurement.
{"formula": "NaYPd6O8", "space_group": "Pm-3", "property": "band gap", "method": {"name": "HSE06, without phonons or spin–orbit coupling, but for the values that name the coupling", "program": "dft", "known_error": "We have no test on such crystals, and in our tests on nine compounds of Pd, Pt or Ir without moments, none an oxide, fluoride or chloride, HSE06 missed the measured gap by 0.3 eV on average, either way."}, "notes": ["The change that spin–orbit coupling makes to the gap is from HSE06 made self-consistent with it."], "caution": "The crystal's structure or ground state is in some doubt; see the notes after the results.", "structure": {"cell": {"a": 5.754}, "sites": [["Na", "1a", 0, 0, 0], ["Y", "1b", 0.5, 0.5, 0.5], ["Pd", "6f", 0.2489, 0, 0.5], ["O", "8i", 0.2586, 0.2586, 0.2586]], "relaxed_in": "r²SCAN", "starting_structure": "a calculated one from the Materials Project"}, "values": {"band_gap_eV": 0.47, "gap_type": "direct", "valence_top_at": "Γ", "conduction_bottom_at": "Γ", "least_direct_gap_eV": 0.47, "band_gap_with_spin_orbit_eV": 0.39, "least_direct_gap_with_spin_orbit_eV": 0.39}, "ground_state": {"method": "r²SCAN", "program": "dft", "energy_above_hull_meV_per_atom": 0, "band_gap_eV": 0.0, "magnetic_order": "none"}, "notes_on_the_results": {"notes": ["The remaining notes are on the crystal's structure and ground state.", "The ground state's bands, in r²SCAN, touch or overlap only slightly, and that functional can close a real gap."]}, "run_times": {"this_property": ["HSE06 single point with band energies, 2 runs (16 atoms, 5×5×5 k-mesh): 25 s (bands at 5 k-points) and 31 s (bands at 3 k-points) on 16 vCPUs (AMD EPYC).", "HSE06 single point (16 atoms, 5×5×5 k-mesh): 19 s on 16 vCPUs (AMD EPYC).", "r²SCAN+SOC single point with band energies (16 atoms, 128 k-points, with a search for the band edges over many further k-points): 26 s on 16 vCPUs (AMD EPYC).", "HSE06+SOC single point with band energies, 3 runs (16 atoms, 5×5×5 k-mesh): from 2.5 min (bands at 3 k-points) to 2.7 min (bands at 2 k-points) on 32 vCPUs (AMD EPYC), summing to 7.8 min.", "Together these used 4.6 vCPU-hours."]}}